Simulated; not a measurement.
{"formula": "In2SnBr6", "space_group": "R3", "property": "relaxed structure and formation energy", "method": {"name": "r²SCAN+rVV10", "program": "dft", "known_error": "On layered crystals in our tests, it missed measured formation enthalpies by 0.08 eV per atom and volumes by 1.9% on average. Its competing phases and elements may have used any of our builds. Put on one zero, their energies agreed within 0.13 meV per atom in nine of ten, but about one magnetic run in fifty ended in another state."}, "notes": ["The values with spin–orbit coupling rest on a further run, with no atom moved. All the others leave it out.", "The hull is built from a list of measured and predicted phases of these elements, in the same method. Most of those were relaxed by a learned potential and then loosely by DFT, which in a few left the potential's cell as it was.", "A label such as In1 counts that element's sites, in the structure's order.", "The formation energy is relative to fcc In, grey Sn and solid Br₂.", "Our list of phases has no other structure of this formula, so none was compared.", "The gap of a halide in r²SCAN+rVV10 is typically 25 to 35% too narrow, by our tests."], "values": {"formation_energy_eV_per_atom": -0.865, "energy_above_hull_meV_per_atom": 30, "cohesive_energy_eV_per_atom": 2.83, "band_gap_eV": 2.17, "gap_is_direct": false, "least_direct_gap_eV": 2.67, "density_g_per_cm3": 4.71, "volume_Å3_per_atom": 32.42, "magnetic_order": "none", "formation_energy_with_spin_orbit_eV_per_atom": -0.858, "band_gap_with_spin_orbit_eV": 2.15, "least_direct_gap_with_spin_orbit_eV": 2.66, "dimensions_of_bonding": 2, "is_polar": true, "nearest_neighbours_Å": {"In–Br": 2.62, "Sn–Br": 2.84}, "neighbours": {"In1": "6 Br (3 at 3.30 and 3 at 3.33 Å)", "In2": "6 Br (3 at 2.62 and 3 at 2.76 Å) [InBr₆ octahedron, angles 83 to 95°]", "Sn": "6 Br (3 at 2.84 and 3 at 3.27 Å)", "Br1": "2 In at 2.76 and 3.33 Å and 1 Sn at 2.84 Å", "Br2": "2 In at 2.62 and 3.30 Å and 1 Sn at 3.27 Å"}, "shortest_distances_of_other_pairs_Å": {"In–Sn": 3.69}, "lowest_mixture_of_other_formulas": [{"formula": "InBr3", "space_group": "C2/m", "share_of_atoms": 0.889, "formation_energy_eV_per_atom": -1.007, "structure_is_from": "the Materials Project"}, {"formula": "Sn", "share_of_atoms": 0.111}], "energy_above_that_mixture_meV_per_atom": 30}, "structure": {"cell": {"a": 7.441, "c": 18.257}, "sites": [["In", "3a", 0, 0, 0], ["In", "3a", 0, 0, 0.2746], ["Sn", "3a", 0, 0, 0.4766], ["Br", "9b", 0.0155, 0.4445, 0.039], ["Br", "9b", 0.0831, 0.7504, 0.8666]], "relaxed_in": "r²SCAN+rVV10", "before_relaxation": {"source": "a calculated one from the Alexandria database", "space_group": "R3", "cell": {"a": 7.767, "c": 18.954}, "sites": [["In", "3a", 0, 0, 0], ["In", "3a", 0, 0, 0.2924], ["Sn", "3a", 0, 0, 0.4893], ["Br", "9b", 0.0328, 0.4319, 0.0557], ["Br", "9b", 0.0714, 0.7209, 0.8854]]}}, "notes_on_the_results": {"notes": ["DFT reaches this structure both by itself and after a learned potential has taken the relaxation's first steps. No distortion of lower symmetry was looked for, except any that an order of spins or orbitals brings, so the crystal may be unstable against one.", "Through its 6 Br, In1 shares edges with 3 In, and corners with 6 Sn. Through its 6 Br, In2 shares a face with 1 Sn, edges with 3 In, and corners with 3 Sn. Through its 6 Br, Sn shares a face with 1 In, and corners with 9 In.", "The strongest bonds, judged by their lengths, form layers, and the shortest contact between those is Sn–Br at 3.27 Å.", "No moments survive from a start with parallel spins.", "The band gap is indirect, from a point near k = (0.11, 0.12, 1.5) to Γ. The least direct gap lies at Γ. Here k is in the reciprocal axes of the conventional cell."]}, "run_times": {"relaxation_and_ground_state": ["The learned potential PET-MAD, first guess at the structure, which DFT may not use (9 atoms): 10 s on 4 vCPUs (AMD EPYC).", "r²SCAN+rVV10 single point, 3 runs (9 atoms, 3×3×3 k-mesh): from 6 s to 28 s (spin-polarised) on 4 vCPUs (AMD EPYC), summing to 62 s.", "r²SCAN+rVV10 relaxation, 4 runs (9 atoms): from 12 s (3×3×3 k-mesh, 9 steps) to 24 s (3×3×3 k-mesh, 6 steps) on 4 vCPUs, summing to 69 s.", "r²SCAN+rVV10 single point with band energies, 3 runs (9 atoms, 3×3×3 k-mesh): from 6 s (bands at 15 k-points) to 14 s (bands at 41 k-points) on 4 vCPUs, summing to 27 s.", "r²SCAN+rVV10+SOC single point with band energies (9 atoms, 3×3×3 k-mesh, bands at 10 k-points): 17 s on 4 vCPUs (Intel Xeon 6975P-C).", "Together these used 12 vCPU-minutes."]}}